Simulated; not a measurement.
{"formula": "ZnBeTe2", "space_group": "I-42d", "property": "Pockels effect", "method": {"name": "r²SCAN perturbation theory for χ⁽²⁾, the Raman tensors and the Born charges, and r²SCAN+rVV10 finite displacements for the vibrations at Γ, in a clamped cell at 0 K and at low optical frequency", "program": "The DFT code, with our own scripts for combining those by Veithen, Gonze and Ghosez's formula", "known_error": "In our tests on ten bulk crystals with gaps over 1.5 eV in r²SCAN, a main entry was typically 16% from the measured one and 0.6 to 1.3 times it, but three or four times off against films of AlN and GaN, and other entries were rougher."}, "notes": ["r is in Voigt's notation, with x, y and z along a, b and c. Symmetry gives the entries that aren't listed, and all change sign in the inverted crystal.", "Each largest value is over all polarisations of the light and directions of the field. The field's sense, which isn't given, is the one that makes r positive, and its parts' signs follow that.", "A field E changes the refractive index n by −n³rE/2.", "The values leave out spin–orbit coupling.", "The remaining notes are on the crystal's structure and ground state.", "The gap in r²SCAN+rVV10 is typically 20 to 30% too narrow, by our tests.", "With spin–orbit coupling a gap in r²SCAN+rVV10 is usually too narrow, so it needn't be nearer the real one than the gap without."], "values": {"largest_r_pm_per_V": 1.96, "largest_n3r_pm_per_V": 39.5, "largest_n3r_over_the_permittivity_along_the_field_pm_per_V": 4.23, "of_the_largest_r": {"light_polarised": "at θ = 60° from z and φ = 45° from x", "field": "at θ = 46° from z and φ = 45° from x", "electrons_part_pm_per_V": 2.12, "ions_part_pm_per_V": -0.16, "clamped_permittivity_along_the_field": 9.35, "vibrations_that_give_most": [{"frequency_cm-1": 96, "part_pm_per_V": 0.33, "kinetic_energy": "65% on Te and 31% on Zn"}, {"frequency_cm-1": 446, "part_pm_per_V": -0.22, "kinetic_energy": "97% on Be"}, {"frequency_cm-1": 431, "part_pm_per_V": -0.18, "kinetic_energy": "94% on Be"}]}, "r_pm_per_V": {"r63": -1.84, "r41": -1.61}, "electrons_parts_pm_per_V": {"r63": -1.83, "r41": -1.87}, "ions_parts_pm_per_V": {"r63": -0.01, "r41": 0.26}, "refractive_indices_for_light_polarised": {"across c": 2.731, "along c": 2.699}}, "structure": {"cell": {"a": 5.872, "c": 11.636}, "sites": [["Zn", "4a", 0, 0, 0], ["Be", "4b", 0, 0, 0.5], ["Te", "8d", 0.276, 0.25, 0.125]], "relaxed_in": "r²SCAN+rVV10", "starting_structure": "a calculated one from the Alexandria database"}, "ground_state": {"method": "r²SCAN+rVV10", "program": "dft", "energy_above_hull_meV_per_atom": 6, "magnetic_order": "none"}, "notes_on_the_results": {"notes": ["The electrons' response keeps r²SCAN's own gap, which is about 2.4 eV on its k-mesh, though a mesh can miss the band edges. The cell is clamped, as above its acoustic resonances, so the part that a piezoelectric strain adds is left out.", "The product n³r is largest for about the same light and field as r.", "The ratio of n³r to the clamped permittivity along the field is largest for about the same light and field as r."]}, "run_times": {"this_property": ["r²SCAN DFPT Raman tensors and χ⁽²⁾ with their ground state (8 atoms, 4×4×4 k-mesh, 7×7×7 k-mesh for the density and further k-points of its own for the field's response): 66 s on 16 vCPUs (AMD EPYC).", "r²SCAN+rVV10 finite-difference Γ-point phonons with their ground state (8 atoms, 75 k-points): 35 s on 16 vCPUs (AMD EPYC).", "r²SCAN DFPT permittivity and Born charges with their ground state (8 atoms, 75 k-points, 7×7×7 k-mesh for the density and further k-points of its own for the field's response): 83 s on 4 vCPUs (AMD EPYC).", "Together these used 32 vCPU-minutes."]}}